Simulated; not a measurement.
{"formula": "Ge3O4", "space_group": "P4_2/mbc", "property": "point defect", "of": {"defect": "S on O's site", "site": ["O", "8g", 0.3317, 0.8317, 0.25]}, "method": {"name": "HSE06 supercell at one k-point, with the atoms held where r²SCAN left them after a search in PBEsol, and corrected for its size", "program": "VASP 6.6.1, with our DFT code for the band gap and the permittivities, and pydefect 0.10.1 for the correction", "known_error": "This sort of defect wasn't checked systematically, but donors' levels deeper than 0.1 eV were 0.3 eV from measured ones on average, and anion vacancies' 0.5 eV; it binds localised holes less deeply than our study in r²SCAN, by up to 2 eV in the widest gaps."}, "notes": ["An electron that might trap itself beside it wasn't sought.", "The remaining notes are on the crystal's structure and ground state.", "The gap in r²SCAN is typically 20 to 30% too narrow, by our tests."], "caution": "Some of these results are doubtful; see the notes after them.", "structure": {"cell": {"a": 8.042, "c": 5.641}, "sites": [["Ge", "4d", 0, 0.5, 0.25], ["Ge", "8h", 0.148, 0.1674, 0], ["O", "8g", 0.3317, 0.8317, 0.25], ["O", "8h", 0.1023, 0.6203, 0]], "relaxed_in": "r²SCAN", "starting_structure": "a guess, made by putting other elements into another crystal's structure, and relaxing or resizing it with learned potentials"}, "values": {"stable_charges": null, "transition_levels": null}, "ground_state": {"method": "r²SCAN", "program": "our DFT code", "energy_above_hull_meV_per_atom": 100, "magnetic_order": "none"}, "notes_on_the_results": {"notes": ["Charges from +2 to −2 were calculated, in a supercell of 56 atoms whose images lie 9.8 Å apart. There, at one mean-value k-point, away from Γ, VASP relaxed 19 defect structures with PBEsol, and then, with r²SCAN, the best at each charge that the defect held. A relaxation stops, often at its first step in the second functional, once it is predicted to gain under 4 meV more in the first or 8 meV in the second, and that gain is counted. One that runs out of steps may have up to 50 meV left. The size correction (after Kumagai and Oba) uses a static permittivity of 12.1 to 15.7 by axis. Of two sites it is on the one that is lowest at a charge of 0, by 0.22 eV in PBEsol. Its other charges were started only there, and on another site its levels may differ.", "VASP then ran HSE06 on four of the defect's structures and on the perfect cell, with the atoms held. Those are the states that were stable in r²SCAN or might become so, and the hybrid hasn't tested any other charge. The valence-band top is the perfect cell's highest level, moved by r²SCAN's step from its k-point to the true top, and the gap of 3.2 eV is HSE06's by our DFT code.", "Its levels in HSE06 aren't settled, since the study in r²SCAN, with self-interaction taken out, traps a hole on it, and the hybrid binds it less than that study does, and by under 0.6 eV if at all, on a structure from that study.", "Counting from the valence-band top, the study from r²SCAN's energies, in the same gap, has (+1/0) at 0.46 eV; (0/−1) at 2.82 eV; (−1/−2) at 2.85 eV. That study's energy at a charge of +1 isn't plain r²SCAN's, whose self-interaction tends to spread a carrier. The trapped hole's energy is taken from its orbital, as calculated in the same structure without that carrier. Not all of that study's levels are settled.", "These further numbers aren't settled. By HSE06's own states, at +1, 0, −1 and −2, (+1/0) lies 0.17 eV above the valence-band top, and (0/−2) lies 0.27 eV below the conduction-band bottom.", "The remaining notes are on the crystal's structure and ground state.", "The crystal's relaxation began in space group Pbam with 28 atoms in the primitive cell, and ended within 0.03 Å of the higher symmetry of space group P4_2/mbc.", "Learned potentials relaxed some other structures of this formula and put them higher, and DFT didn't calculate them, so one may still be lower."]}, "run_times": {"this_property": ["Our DFT code, r²SCAN single point (28 atoms, 24 k-points): 12 s on 4 vCPUs (Intel Xeon).", "Our DFT code, HSE06 single point with band energies (28 atoms, 36 k-points, bands at 1 k-point): 1.7 min on 16 vCPUs (Intel Xeon).", "Our DFT code, r²SCAN single point with band energies (28 atoms, 54 k-points, bands at 4 k-points): 13 s on 4 vCPUs (Intel Xeon).", "Our DFT code, r²SCAN DFPT Γ-point phonons, permittivity and Born charges with their ground state (28 atoms, 48 k-points, further k-points of its own for the field's response): 97 s on 16 vCPUs (AMD EPYC).", "pydefect, finite-size charge corrections, 26 runs: 1 to 5 s each on 4 vCPUs (AMD EPYC), summing to 65 s.", "Its runs, timed or not, include those on the perfect crystal, and the semilocal search for the defect's structures."]}}